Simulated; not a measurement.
{"formula": "K2PtCl4", "space_group": "P4/mmm", "property": "refractive index and optical absorption", "method": {"name": "r²SCAN+rVV10 by independent particles, moved to HSE06's gap, without excitons, local fields, phonons or spin–orbit coupling", "program": "dft", "known_error": "In our tests on 54 crystals with direct gaps over 1.2 eV, it missed the refractive index measured below the gap by 3% on average, while Abbe numbers were about a quarter too high, and absorption near the edge was often only half the measured."}, "notes": ["If p, d or f levels of Pt form a band edge, spin–orbit coupling mixes them, which can brighten a weak or forbidden transition, though not one that parity forbids, and can shrink the spread between polarisations.", "If this gap lies between the filled and the empty d levels of Pt, excitations within that shell can absorb light far below it.", "The onsets share the error of HSE06's gap. We have no test on such crystals, and in our tests on nine compounds of Pd, Pt or Ir without moments, none an oxide, fluoride or chloride, HSE06 missed the measured gap by 0.3 eV on average, either way.", "The remaining notes are on the crystal's structure and ground state.", "In our tests on compounds of Rh, Ir, Pd, Pt or Au with oxygen or a halogen, the gap in r²SCAN+rVV10 was typically 30 to 50% narrower than HSE06's, which may itself be too wide.", "With spin–orbit coupling a gap in r²SCAN+rVV10 is usually too narrow, so it needn't be nearer the real one than the gap without."], "caution": "Some of these results are doubtful; see the notes after them.", "structure": {"cell": {"a": 6.958, "c": 4.045}, "sites": [["K", "2e", 0, 0.5, 0.5], ["Pt", "1a", 0, 0, 0], ["Cl", "4j", 0.2351, 0.2351, 0]], "relaxed_in": "r²SCAN+rVV10", "starting_structure": "a measured one from the Crystallography Open Database"}, "values": {"refractive_index_at_long_wavelengths": 1.74, "electronic_permittivity": 3.03, "refractive_index_at_589_nm": 1.77, "refractive_index_at_589_nm_by_polarisation": {"across c": 1.83, "along c": 1.66}, "birefringence_at_long_wavelengths": 0.152, "birefringence_at_589_nm": 0.165, "abbe_number": 34, "onset_of_direct_absorption_at_1_per_μm_eV": 5.4, "onset_above_band_gap_eV": 2.12, "onset_of_direct_absorption_at_10_per_μm_eV": 5.74, "direct_absorption_at_589_nm_per_μm": 0, "efficiency_of_an_ideal_solar_cell_0.5_μm_thick_by_direct_absorption_percent": 0.0}, "measured": ["Measured: refractive index 1.557 (at 589 nm, along c).", "Measured: refractive index 1.683 (at 589 nm, in the basal plane).", "Measured: refractive index 1.693 (at 589 nm, in the basal plane).", "Measured: refractive index 1.553 (at 589 nm, along c).", "Measured: refractive index 1.552 (single crystal, least principal value)."], "ground_state": {"method": "r²SCAN+rVV10", "program": "dft", "energy_above_hull_meV_per_atom": 16, "magnetic_order": "none"}, "notes_on_the_results": {"notes": ["Every transition is moved up by 1.27 eV, which makes the least direct gap 3.38 eV, as in HSE06. The band gap in HSE06 is 3.28 eV, and without phonons nothing is absorbed between the two.", "The transition across r²SCAN+rVV10's least direct gap, at M, is forbidden or nearly so: its Kane energy 2|p|²/m is under 0.01 eV. The first transition at that point whose mean Kane energy is 1 eV or more lies 2.60 eV higher.", "Direct absorption that is under 1 per μm, but can still matter in a thick piece, begins at the least direct gap of 3.38 eV.", "Some polarisation reaches 1 per μm at 5.38 eV, and at 5.56 eV all of them do, a spread of 0.18 eV. By axis, it is first reached at 5.38 eV across c and 5.56 eV along c.", "Up to 10 eV, the mean ε₂, smoothed, has peaks of 3.6 at 6.1 eV and 3.7 at 7.0 eV.", "Spin–orbit coupling, which is left out, narrows the least direct gap by 0.25 eV, and may move the onsets by as much."]}, "run_times": {"this_property": ["HSE06 single point with band energies (7 atoms, 54 k-points, bands at 5 k-points): 15 s on 16 vCPUs (AMD EPYC).", "r²SCAN+rVV10 single point with independent-particle optics, 2 runs (7 atoms, 80 k-points): 8 s (1 k-point for the optics, 19 empty bands) and 55 s (41 empty bands) on 4 vCPUs (AMD EPYC).", "Together these used 8.2 vCPU-minutes."]}}